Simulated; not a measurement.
{"formula": "SrRuRhSb2", "space_group": "I-4m2", "property": "electric field gradients and quadrupole couplings", "method": {"name": "r²SCAN", "program": "dft", "known_error": "In our tests on 74 crystals, 83 quadrupole couplings of various elements lay typically 10% from the measured ones, and within 25% four times in five, though small ones can be far off."}, "notes": ["The gradients are for atoms at rest. Vzz is the tensor's principal value of largest size. A coupling is the size of eQVzz/h, for the isotope's tabulated quadrupole moment Q (Stone, IAEA, INDC(NDS)-0833, 2021).", "Spin–orbit coupling is left out, which can move the gradients at and beside Sb. In our tests it moved some heavy elements' by next to nothing, and Bi's in Bi₂Se₃ by over half."], "caution": "Some of these results are doubtful; see the notes after them.", "values": {"sites": {"Sr": {"Vzz_1e21_V_per_m2": -2.72, "asymmetry": 0.0, "isotope": "87Sr", "quadrupole_coupling_size_MHz": 20.0, "highest_NQR_line_MHz": 3.34}, "Ru": {"Vzz_1e21_V_per_m2": -2.97, "asymmetry": 0.0, "isotope": "101Ru", "quadrupole_coupling_size_MHz": 33.0, "highest_NQR_line_MHz": 9.9}, "Rh": {"Vzz_1e21_V_per_m2": -1.33, "asymmetry": 0.0}, "Sb": {"Vzz_1e21_V_per_m2": 10.8, "asymmetry": 0.61, "Vzz_axis": "along c", "isotope": "121Sb", "quadrupole_coupling_size_MHz": 141, "highest_NQR_line_MHz": 39.9}}}, "structure": {"cell": {"a": 4.372, "c": 11.914}, "sites": [["Sr", "2a", 0, 0, 0], ["Ru", "2c", 0, 0.5, 0.25], ["Rh", "2d", 0, 0.5, 0.75], ["Sb", "4e", 0, 0, 0.3664]], "relaxed_in": "r²SCAN", "starting_structure": "a calculated one from the Alexandria database"}, "ground_state": {"method": "r²SCAN", "program": "dft", "energy_above_hull_meV_per_atom": 57, "magnetic_order": "none"}, "notes_on_the_results": {"notes": ["By Löwdin's projections, Sb's p orbital along the axis of Vzz holds 1.05 electrons, and the two across it 1.16 each on average. These counts move charge from anions to cations, so they compare only between sites with like neighbours, and to about 0.03 electron. In our tests an imbalance of under 0.2 electron followed the gradient poorly.", "At Sr, Ru and Rh, a coarser mesh of k-points may change the gradient by up to a quarter, or by 0.04 × 10²¹ V/m² where it is small."]}, "run_times": {"this_property": ["r²SCAN single point with electric field gradients (5 atoms, 4,000 k-points): 17 s on 16 vCPUs (AMD EPYC).", "r²SCAN single point with electric field gradients (5 atoms, 1,728 k-points): 30 s on 4 vCPUs (AMD EPYC).", "r²SCAN single point (5 atoms, 864 k-points): 20 s on 4 vCPUs (AMD EPYC).", "Together these used 7.9 vCPU-minutes."]}}